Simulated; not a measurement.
{"formula": "Na3PrTm2S6", "space_group": "C2/m", "property": "refractive index and optical absorption", "method": {"name": "r²SCAN by independent particles, moved to HSE06's gap, without excitons, local fields, phonons or spin–orbit coupling", "program": "our DFT code", "known_error": "We have no test with 4f electrons held in the core, and in our tests on 54 other crystals with direct gaps over 1.2 eV, it missed the refractive index measured below the gap by 3% on average."}, "notes": ["The 4f electrons of Pr and Tm are held in the core, so every transition from or to them is missing, and the real crystal can absorb light below these onsets.", "The onsets share the error of HSE06's gap. In our tests on six semiconductors with 4f electrons in the core, HSE06's gap was narrower than the measured one, mostly an edge of absorption, by 0.35 eV on average and by up to 0.6.", "Coordinates of k are in the reciprocal axes of the conventional cell.", "The remaining notes are on the crystal's structure and ground state.", "Pr and Tm are calculated as trivalent, with their 4f electrons held in the core, so those moments and levels are left out. Their PAW files are pslibrary's, regenerated with an added f projector that was set by agreement with VASP.", "Tm's empty 4f level may really lie below the conduction band, and narrow the gap.", "The gap in r²SCAN is usually too narrow, unless a real 4f level lies inside it."], "values": {"refractive_index_at_long_wavelengths": 2.22, "electronic_permittivity": 4.91, "refractive_index_at_589_nm": 2.32, "refractive_index_at_589_nm_by_polarisation": {"perpendicular to the ab plane": 2.22, "along a": 2.37, "along b": 2.37}, "birefringence_at_long_wavelengths": 0.119, "birefringence_at_589_nm": 0.147, "abbe_number": 15, "onset_of_direct_absorption_at_1_per_μm_eV": 3.91, "onset_above_band_gap_eV": 0.71, "onset_of_direct_absorption_at_10_per_μm_eV": 4.03, "direct_absorption_at_589_nm_per_μm": 0, "efficiency_of_an_ideal_solar_cell_0.5_μm_thick_by_direct_absorption_percent": 0.2}, "structure": {"cell": {"a": 6.922, "b": 11.994, "c": 7.017, "beta": 109.26}, "sites": [["Na", "2a", 0, 0, 0], ["Na", "4g", 0, 0.3342, 0], ["Pr", "2d", 0, 0.5, 0.5], ["Tm", "4h", 0, 0.1669, 0.5], ["S", "4i", 0.2289, 0, 0.7297], ["S", "8j", 0.2502, 0.3262, 0.7283]], "relaxed_in": "r²SCAN", "starting_structure": "a calculated one from the Alexandria database"}, "ground_state": {"method": "r²SCAN", "program": "our DFT code", "energy_above_hull_meV_per_atom": 9, "magnetic_order_without_4f_moments": "none"}, "notes_on_the_results": {"notes": ["Every transition is moved up by 0.57 eV, which makes the least direct gap 3.55 eV, as in HSE06. The band gap in HSE06 is 3.19 eV, and without phonons nothing is absorbed between the two.", "The transition across r²SCAN's least direct gap, at the zone-boundary point k = (0.5, 0.5, −0.5), is weak: its Kane energy 2|p|²/m is 0.04 eV, as a mean over polarisations. The first transition at that point whose mean Kane energy is 1 eV or more lies 0.40 eV higher.", "Direct absorption that is under 1 per μm, but can still matter in a thick piece, begins at the least direct gap of 3.55 eV.", "The polarisations' onsets lie close together: their spread, from where one reaches 1 per μm to where all do, is 0.04 eV.", "Up to 11 eV, the mean ε₂, smoothed by 0.1 eV, has peaks of 8.5 at 4.6 eV and 9.2 at 7.3 eV.", "Sunlight (AM1.5G) offers 1.1 mA/cm² above the band gap of 3.19 eV, of which a film 500 nm thick on a mirror, with no reflection at its front, absorbs 0.1 by direct transitions. With only the radiative loss of a perfect absorber with that gap, a film's efficiency would be 0.2%. With so indirect a gap a real film also absorbs with a phonon's help, as silicon does, and could be far more efficient."]}, "run_times": {"this_property": ["Our DFT code, HSE06 single point with band energies (12 atoms, 36 k-points, bands at 3 k-points): 2.0 min on 16 vCPUs (Intel Xeon).", "Our DFT code, r²SCAN single point with independent-particle optics (12 atoms, 4×4×4 k-mesh, 115 bands, k·p interpolation between the k-points): 2.4 min on 4 vCPUs (Intel Xeon).", "Our DFT code, r²SCAN single point with independent-particle optics (12 atoms, 4×4×4 k-mesh, 1 k-point for the optics, 39 empty bands): 43 s on 4 vCPUs (Intel Xeon).", "Together these used 45 vCPU-minutes."]}}